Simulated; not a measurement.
{"formula": "LiCrGe2O6", "space_group": "P2_1/c", "property": "the elastic constants, and the bulk, shear and Young's moduli, in a hybrid", "method": {"name": "small strains in a hybrid, starting from the crystal as relaxed in r²SCAN0", "program": "dft", "run_in": "r²SCAN0", "as_run": ["The DFT code strained the relaxed crystal in r²SCAN0. Its stresses aren't corrected for its coarse k-mesh, since we make no such correction for a magnetic insulator."], "in_general": "The crystal is strained slightly along each independent direction, in the hybrid that relaxed it and its own magnetic order. Each cell's atoms are relaxed on a coarse k-mesh, and r²SCAN's change of stress on a fine one corrects for that, except in a magnetic or correlated insulator, or where a strain nearly closes r²SCAN's gap. The moduli are Hill's means at 0 K. The DFT code relaxes the crystal and each strained cell's atoms, and gives the stresses. Our own scripts combine them and fit the constants."}, "notes": ["The DFT code strained the relaxed crystal in r²SCAN0. Its stresses aren't corrected for its coarse k-mesh, since we make no such correction for a magnetic insulator."], "values": {"bulk_modulus_in_GPa": 115, "shear_modulus_in_GPa": 69, "Young's_modulus_in_GPa": 173}, "structure": {"cell": {"a": 9.459, "b": 8.695, "c": 5.319, "beta": 103}, "sites": [["Li", "4e", 0.2441, 0.0086, 0.4628], ["Cr", "4e", 0.2486, 0.6597, 0.4607], ["Ge", "4e", 0.0547, 0.1586, 0.8243], ["Ge", "4e", 0.4523, 0.1559, 0.2296], ["O", "4e", 0.112, 0.1886, 0.1567], ["O", "4e", 0.1325, 0.5056, 0.2449], ["O", "4e", 0.1356, 0.6683, 0.7403], ["O", "4e", 0.3583, 0.6678, 0.184], ["O", "4e", 0.3827, 0.2084, 0.495], ["O", "4e", 0.3843, 0.5243, 0.6697]], "relaxed_in": "r²SCAN0", "starting_structure": "a measured one from the Crystallography Open Database"}, "notes_on_the_results": {"notes": ["Elastic constants in GPa (atoms relaxed under strains of about 1%, x along a and y in the plane of a and b): C₁₁ = 218, C₁₂ = 90.1, C₁₃ = 71.2, C₂₂ = 193, C₂₃ = 62.5, C₃₃ = 186, C₄₄ = 69.8, C₅₅ = 77.5, C₆₆ = 79.7, C₁₅ = 6.4, C₂₅ = 1.5, C₃₅ = −12.4, C₄₆ = 2.2.", "A polycrystal, by Hill's mean: bulk modulus 115 GPa, shear modulus 69.4 GPa, Young's modulus 173 GPa, Poisson's ratio 0.25."]}, "run_times": {"this_calculation": ["r²SCAN0 relaxation in a fixed cell for the elastic constants, 9 runs (40 atoms, 16 k-points, spin-polarised): from 1.9 min (4 steps) to 5.8 min (6 steps) on 16 vCPUs, summing to 35 min."]}}